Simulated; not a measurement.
{"formula": "YNi3Be2", "space_group": "P6/mmm", "property": "orbital make-up of the electronic states", "method": {"name": "r²SCAN, with Löwdin's projections of the states", "program": "our DFT code", "known_error": "In our tests on 61 crystals, our DFT code and VASP agreed within 0.05 eV on a centre and 1 point on a share nine times in ten, but another choice of orbitals often changes a share by 10 to 60% of itself, and typically moves a centre by 0.1 eV, or by 0.3 for an early metal's d and 0.7 for a metal's p."}, "notes": ["Our DFT code projects the states on free atoms' orbitals, made orthogonal by Löwdin's method, and our own script averages over energy, so counts and shares are approximate.", "A shell's centre is the mean energy of the middle 80% of its filled states, over all its element's atoms, and its marks are the means around their 10% and 90% points. Its count includes its share of the bonds, so a formally empty shell has one too.", "Energies are from the Fermi level, and states are counted down to −12 eV, or −17 for Y 4d. A shell may have gaps between its marks, so its centre is a mean and needn't be a level. Weight in a distant band can pull a mark far out, and the centre too.", "Densities of states are of both spins, and are converged to about 5%, except beside narrow peaks and in dips. Those at the Fermi level are averaged over about 0.1 eV, so beside a steep edge they take in its tail.", "The d shell of Y is wide enough to take in part of the neighbours' states, so its weight in the filled states and at the Fermi level can be too high."], "caution": "Some of these results are doubtful; see the notes after them.", "values": {"filled_shells": {"Y 4d": {"electrons_per_atom": 2.1, "centre_eV": -2.69, "lower_mark_eV": -5.5, "upper_mark_eV": -0.5}, "Ni 3d": {"electrons_per_atom": 8.8, "centre_eV": -2.18, "lower_mark_eV": -3.6, "upper_mark_eV": -1.1}}, "states_at_the_fermi_level_per_eV_per_atom": 0.44, "mean_states_per_eV_per_atom_in_ranges_from_the_fermi_level": {"−1.5 to 0 eV": 0.98, "−0.3 to 0 eV": 0.38, "0 to 0.3 eV": 0.4, "0 to 1.5 eV": 0.53}, "shares_at_the_fermi_level_percent": {"Ni 3d": 42, "Y 4d": 18, "the rest": 40}, "states_at_the_fermi_level_per_eV_per_atom_of_its_element": {"Y 4d": 0.48, "Ni 3d": 0.37}}, "structure": {"cell": {"a": 4.979, "c": 3.4}, "sites": [["Y", "1a", 0, 0, 0], ["Ni", "3g", 0.5, 0, 0.5], ["Be", "2c", "1/3", "2/3", 0]], "relaxed_in": "r²SCAN", "starting_structure": "a calculated one from the Alexandria database"}, "ground_state": {"method": "r²SCAN", "program": "our DFT code", "energy_above_hull_meV_per_atom": 0, "magnetic_order": "none"}, "notes_on_the_results": {"notes": ["Within 1.5 eV of the Fermi level the density of states, per eV and atom and averaged over about 0.1 eV, is highest (2.52) at −1.35 eV. It stays above half of that from −2.93 to −1.12 eV, which reaches beyond those 1.5 eV. Within 1.5 eV of the Fermi level it is lowest (0.35) at −0.20 eV.", "The rest of the states lies in shells that aren't named, such as most elements' outer s, or in no orbital, as between the atoms. At the Fermi level it is so large that the named shells are a poor description. Most metals' empty p shells aren't projected on, so their neighbours' counts and shares take in part of that weight."]}, "run_times": {"this_property": ["Our DFT code, r²SCAN single point with density of states (6 atoms, 640 k-points, 4,275-point k-mesh for the density of states): 30 s on 4 vCPUs (Intel Xeon)."]}}